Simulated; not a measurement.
{"formula": "NbAs", "space_group": "I4_1md", "property": "surface energy and work function", "of": {"face": "(1 0 3)", "terminations": ["Nb, with NbAs at 0.65 Å beneath it as cut", "As, with NbAs at 0.65 Å beneath it as cut"]}, "method": {"name": "r²SCAN on a slab", "program": "our DFT code", "known_error": "In our r²SCAN tests, work functions were 0.2 eV too low on average and up to 0.7 (37 faces of 16 crystals), and five elements' mean surface energies within 21% of measurement; compounds' are untested."}, "notes": ["The surface stress is rough: in our test on one face of a metal, it went from 0.8 to 1.9 N/m with the mesh and the thickness.", "The cut breaks 18.4 Nb–As (2.62 to 2.63 Å) and 18.4 Nb–Nb (3.41 to 3.46 Å) bonds per nm², for the two new faces together.", "The slab's two sides differ, so its energy and stress are their means, and any pair of numbers is in the order of the terminations.", "The slab is bare and stoichiometric. A learned potential (PET-OMat) chose its cut and starting positions, from which r²SCAN relaxed it, with its middle held. A reconstruction may have been missed, and no other thickness was tried."], "caution": "The crystal's structure or ground state is in some doubt; see the notes after the results.", "structure": {"cell": {"a": 3.458, "c": 11.763}, "sites": [["Nb", "4a", 0, 0, 0], ["As", "4a", 0, 0, 0.4178]], "relaxed_in": "r²SCAN", "starting_structure": "a measured one from the Crystallography Open Database", "slab": {"atoms": 24, "thickness_A": 15.6, "surface_cell": {"a": 3.46, "b": 8.03, "gamma": 102.4}}}, "values": {"mean_surface_energy_J_per_m2": 1.96, "work_function_eV": [3.78, 4.84], "mean_tensile_surface_stress_averaged_over_directions_N_per_m": -0.8, "outer_atoms_move_out_from_slab_middle_A": [{"Nb": -0.65}, {"As": -0.01}]}, "ground_state": {"method": "r²SCAN", "program": "our DFT code", "energy_above_hull_meV_per_atom": 0, "magnetic_order": "none"}, "notes_on_the_results": {"notes": ["The remaining notes are on the crystal's structure and ground state.", "Only estimates put some other structures of this formula higher, so one may still be lower. They rest partly on a stored DFT result in ABINIT's r²SCAN, shifted by a fit to the scale of our DFT code's r²SCAN, and partly on a structure that a learned potential relaxed, and DFT didn't.", "The ground state's bands, in r²SCAN, touch or overlap only slightly, and that functional can close a real gap."]}, "run_times": {"this_property": ["The learned potential PET-OMat, first guess at the structure, which DFT may not use (4 atoms): 10 s on 4 vCPUs (AMD EPYC).", "The learned potential PET-OMat, screening and relaxations of candidate slabs, 3 runs (at most 112 atoms): from 26 s (1 face) to 2.4 min (12 faces) on 16 vCPUs, summing to 3.3 min.", "Our DFT code, r²SCAN relaxation in a fixed cell, 4 runs (cell with vacuum): from 92 s (12 atoms, 121 k-points, 6 steps) to 12 min (40 atoms, 36 k-points, 8 steps) on 16 vCPUs (AMD EPYC), summing to 30 min.", "Our DFT code, r²SCAN single point, 5 runs: from 76 s (8 atoms, 1,440 k-points) to 5.6 min (40 atoms, 72 k-points, cell with vacuum) on 16 vCPUs, summing to 12 min.", "Our DFT code, r²SCAN single point, 3 runs (4 atoms): from 57 s (3,072 k-points) to 1.7 min (2,880 k-points) on 4 vCPUs (AMD EPYC), summing to 4.3 min.", "Together these used 12 vCPU-hours.", "These runs were for 4 cuts of its faces together."]}}